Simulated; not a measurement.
{"formula": "HfZr4N5", "space_group": "I4/m", "property": "orbital make-up of the electronic states", "method": {"name": "r²SCAN, with Löwdin's projections of the states", "program": "our DFT code", "known_error": "In our tests on 61 crystals, our DFT code and VASP agreed within 0.05 eV on a centre and 1 point on a share nine times in ten, but another choice of orbitals often changes a share by 10 to 60% of itself, and typically moves a centre by 0.1 eV, or by 0.3 for an early metal's d and 0.7 for a metal's p."}, "notes": ["Our DFT code projects the states on free atoms' orbitals, made orthogonal by Löwdin's method, and our own script averages over energy, so counts and shares are approximate.", "A shell's centre is the mean energy of the middle 80% of its filled states, over all its element's atoms, and its marks are the means around their 10% and 90% points. Its count includes its share of the bonds, so a formally empty shell has one too.", "What a shell has below the lowest energy that is counted, as in the 2s bands of N, O and F, is left out, so its count can be short.", "Energies are from the Fermi level, and states are counted down to −12 eV. A shell may have gaps between its marks, so its centre is a mean and needn't be a level. Weight in a distant band can pull a mark far out, and the centre too.", "Densities of states are of both spins, and are converged to about 5%, except beside narrow peaks and in dips. Those at the Fermi level are averaged over about 0.1 eV, so beside a steep edge they take in its tail.", "The rest of the states lies in shells that aren't named, such as most elements' outer s, or in no orbital, as between the atoms. Most metals' empty p shells aren't projected on, so their neighbours' counts and shares take in part of that weight.", "These states are calculated without spin–orbit coupling, which would split Hf 5d."], "structure": {"cell": {"a": 7.237, "c": 4.569}, "sites": [["Hf", "2a", 0, 0, 0], ["Zr", "8h", 0.2002, 0.4019, 0], ["N", "2b", 0, 0, 0.5], ["N", "8h", 0.0984, 0.7056, 0]], "relaxed_in": "r²SCAN", "starting_structure": "a calculated one from the Alexandria database"}, "values": {"filled_shells": {"Hf 5d": {"electrons_per_atom": 2.3, "centre_eV": -4.79, "lower_mark_eV": -7.0, "upper_mark_eV": -0.7}, "Zr 4d": {"electrons_per_atom": 2.5, "centre_eV": -4.26, "lower_mark_eV": -6.8, "upper_mark_eV": -0.5}, "N 2p": {"electrons_per_atom": 4.1, "centre_eV": -5.45, "lower_mark_eV": -6.9, "upper_mark_eV": -3.7}}, "states_at_the_fermi_level_per_eV_per_atom": 0.32, "mean_states_per_eV_per_atom_in_ranges_from_the_fermi_level": {"−1.5 to 0 eV": 0.24, "−0.3 to 0 eV": 0.31, "0 to 0.3 eV": 0.32, "0 to 1.5 eV": 0.37}, "shares_at_the_fermi_level_percent": {"Zr 4d": 68, "N 2p": 17, "Hf 5d": 11, "the rest": 4}, "states_at_the_fermi_level_per_eV_per_atom_of_its_element": {"Hf 5d": 0.35, "Zr 4d": 0.54, "N 2p": 0.11}}, "ground_state": {"method": "r²SCAN", "program": "our DFT code", "energy_above_hull_meV_per_atom": 30, "magnetic_order": "none"}, "notes_on_the_results": {"notes": ["Within 1.5 eV of the Fermi level the density of states, per eV and atom and averaged over about 0.1 eV, is highest (0.43) at the upper end of that range. Within 1.5 eV of the Fermi level it is lowest (0.15) at the lower end of that range."]}, "run_times": {"this_property": ["Our DFT code, r²SCAN single point with density of states (10 atoms, 9×9×9 k-mesh, 17×17×17 k-mesh for the density of states): 30 s on 16 vCPUs (AMD EPYC)."]}}